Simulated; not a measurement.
{"formula": "La3Cu2Al3", "space_group": "Cmcm", "property": "surface energy and work function", "of": {"face": "(0 0 1)", "terminations": ["La, with Cu at 0.29 Å beneath it as cut", "LaAl, with La at 2.09 Å beneath it as cut"]}, "method": {"name": "r²SCAN on a slab", "program": "dft", "known_error": "In our r²SCAN tests, work functions were 0.2 eV too low on average and up to 0.7 (37 faces of 16 crystals), and five elements' mean surface energies within 21% of measurement; compounds' are untested."}, "notes": ["The surface stress is rough: in our test on one face of a metal, it went from 0.8 to 1.9 N/m with the mesh and the thickness.", "The cut breaks 12.4 La–Al (3.33 to 3.38 Å), 12.4 La–La (3.65 to 3.92 Å), 8.3 La–Cu (3.54 Å) and 4.1 Cu–Al (2.53 Å) bonds per nm², for the two new faces together.", "The slab's two sides differ, so its energy and stress are their means, and any pair of numbers is in the order of the terminations.", "The slab is bare and stoichiometric. A learned potential (PET-OMat) chose its cut and starting positions, from which r²SCAN relaxed it, with its middle held. A reconstruction may have been missed, and no other thickness was tried."], "values": {"mean_surface_energy_J_per_m2": 0.9, "work_function_eV": [2.34, 2.87], "mean_tensile_surface_stress_averaged_over_directions_N_per_m": 0.7, "outer_atoms_move_out_from_slab_middle_A": [{"La": -0.07}, {"La": 0.16, "Al": -0.16}]}, "structure": {"cell": {"a": 4.661, "b": 10.403, "c": 15.209}, "sites": [["La", "4c", 0, 0.0844, 0.25], ["La", "8f", 0, 0.4039, 0.1128], ["Cu", "8f", 0, 0.3013, 0.5937], ["Al", "4c", 0, 0.781, 0.25], ["Al", "8f", 0, 0.1223, 0.0326]], "relaxed_in": "r²SCAN", "starting_structure": "a calculated one from the Alexandria database", "slab": {"atoms": 16, "thickness_A": 15.2, "surface_cell": {"a": 4.66, "b": 5.7, "gamma": 65.9}}}, "ground_state": {"method": "r²SCAN", "program": "dft", "energy_above_hull_meV_per_atom": 41, "magnetic_order": "none"}, "run_times": {"this_property": ["The learned potential PET-OMat, first guess at the structure, which DFT may not use (16 atoms): 11 s on 4 vCPUs (AMD EPYC).", "The learned potential PET-OMat, screening and relaxations of candidate slabs, 3 runs (at most 112 atoms): from 31 s (1 face) to 5.9 min (15 faces) on 16 vCPUs, summing to 7.0 min.", "r²SCAN relaxation in a fixed cell, 3 runs (cell with vacuum): from 46 s (16 atoms, 64 k-points, 6 steps) to 1.7 min (32 atoms, 24 k-points, 5 steps) on 16 vCPUs, summing to 3.5 min.", "r²SCAN single point, 6 runs: from 17 s (16 atoms, 144 k-points, cell with vacuum) to 1.8 min (80 atoms, 24 k-points, cell with vacuum) on 16 vCPUs, summing to 4.5 min.", "Together these used 4.0 vCPU-hours.", "These runs were for 3 cuts of its faces together."]}}